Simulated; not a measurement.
{"formula": "C9H3Cl3N4O5", "space_group": "P2_1", "property": "relaxed structure and formation energy", "method": {"name": "r²SCAN+rVV10", "program": "dft", "known_error": "On molecular and organic crystals with hydrogen in our tests, none with a Hubbard U, it put 14 formation energies 0.1 eV per atom below their measured enthalpies, and made volumes 5% too small, on average. Its competing phases and elements may have used any of our builds. Put on one zero, their energies agreed within 0.13 meV per atom in nine of ten, but about one magnetic run in fifty ended in another state."}, "notes": ["A learned potential took the relaxation's first steps, and DFT finished it. No distortion of lower symmetry was looked for, except any that an order of spins or orbitals brings, so the crystal may be unstable against one.", "The hull is built from a list of measured and predicted phases of these elements, in the same method. Most of those were relaxed by a learned potential and then loosely by DFT, which in a few left the potential's cell as it was.", "The cohesive energy is relative to free atoms, and not to free molecules.", "An organic compound can lie far above the hull and still keep, since its bonds change only over high barriers.", "The groups are judged by their atoms' distances, and leave out bonds to metals.", "A label such as C1 counts that element's sites, in the structure's order.", "The formation energy is relative to graphite, H₂ molecules, O₂ molecules, N₂ molecules and Cl₂ molecules.", "Our list of phases has no other structure of this formula, so none was compared.", "In a crystal of molecules, the gap in r²SCAN+rVV10 was typically 35 to 45% narrower than by G₀W₀ in our tests."], "values": {"formation_energy_eV_per_atom": -0.078, "energy_above_hull_meV_per_atom": 530, "cohesive_energy_eV_per_atom": 4.82, "band_gap_eV": 2.81, "gap_is_direct": false, "least_direct_gap_eV": 2.85, "density_g_per_cm3": 1.92, "volume_Å3_per_atom": 12.74, "magnetic_order": "none", "covalent_groups_of_non_metals_per_formula_unit": {"C9H3Cl3N4O5": 1}, "dimensions_of_bonding": 0, "is_polar": true, "nearest_neighbours_Å": {"C–H": 1.08, "O–N": 1.22, "C–N": 1.29, "C–O": 1.33, "C–C": 1.38, "C–Cl": 1.76}, "neighbours": {"C1, C7 and C8": "1 H at 1.08 Å and 2 C at 1.38 to 1.39 Å (C–C–C 116 to 119°)", "C2 and C9": "2 C at 1.38 to 1.39 Å and 1 N at 1.47 Å", "C3": "1 N at 1.29 Å, 1 O at 1.33 Å (N–C–O 114°) and 1 C at 1.50 Å", "C4": "1 C at 1.50 Å and 3 Cl (1 at 1.76 and 2 at 1.78 Å)", "C5": "2 N at 1.31 and 1.37 Å and 1 C at 1.46 Å", "C6": "3 C (2 at 1.39 and 1 at 1.46 Å)", "H1, H2 and H3": "1 C at 1.08 Å", "O1, O2, O4 and O5": "1 N at 1.22 to 1.23 Å", "O3": "1 C at 1.33 Å and 1 N at 1.39 Å (C–O–N 106°)", "N1": "2 C at 1.29 and 1.37 Å (102° apart)", "N2 and N4": "2 O at 1.22 to 1.23 Å (124 to 125° apart) and 1 C at 1.47 Å", "N3": "1 C at 1.31 Å and 1 O at 1.39 Å (C–N–O 104°)", "Cl1, Cl2 and Cl3": "1 C at 1.76 to 1.78 Å"}, "lowest_mixture_of_other_formulas": [{"formula": "CO2", "space_group": "Pa-3", "share_of_atoms": 0.312, "formation_energy_eV_per_atom": -1.384, "structure_is_from": "the Materials Project"}, {"formula": "C", "share_of_atoms": 0.24}, {"formula": "NH4Cl", "space_group": "P-43m", "share_of_atoms": 0.188, "formation_energy_eV_per_atom": -0.706, "structure_is_from": "the Materials Project"}, {"formula": "N2", "space_group": "P4_2/mnm", "share_of_atoms": 0.135, "formation_energy_eV_per_atom": -0.047, "structure_is_from": "the Materials Project"}, {"formula": "C2Cl6", "space_group": "Pnma", "share_of_atoms": 0.125, "formation_energy_eV_per_atom": -0.301, "structure_is_from": "the Materials Project"}], "energy_above_that_mixture_meV_per_atom": 530}, "measured": ["Measured at 120 K: a = 5.424 Å, b = 10.654 Å, c = 11.243 Å and β = 101.40° (Zhao et al., CrystEngComm, 2024; COD 7248377). The relaxed volume is 4.0% smaller. In the measured cell, the relaxed fractional coordinates put every atom but H within 0.11 Å of its measured place, and every H within 0.17 Å. A measured place of H is often rough, above all where it was found with X-rays, which hardly see H and put it too near the atom that it is bonded to.", "Measured: volume 13.27 Å³/atom (120 K, diffraction)."], "structure": {"cell": {"a": 5.319, "b": 10.477, "c": 11.17, "beta": 100.88}, "sites": [["C", "2a", 0.0082, 0, 0.4334], ["C", "2a", 0.0072, 0.5596, 0.4576], ["C", "2a", 0.0509, 0.3378, 0.9066], ["C", "2a", 0.0723, 0.7419, 0.0229], ["C", "2a", 0.1705, 0.4587, 0.7821], ["C", "2a", 0.179, 0.5258, 0.6688], ["C", "2a", 0.2009, 0.6438, 0.4452], ["C", "2a", 0.3768, 0.6108, 0.6607], ["C", "2a", 0.3832, 0.6669, 0.5491], ["H", "2a", 0.1613, 0.9335, 0.4279], ["H", "2a", 0.2093, 0.6888, 0.3588], ["H", "2a", 0.4755, 0.1322, 0.2612], ["O", "2a", 0.1705, 0.0843, 0.7457], ["O", "2a", 0.2361, 0.2687, 0.3715], ["O", "2a", 0.2638, 0.3942, 0.965], ["O", "2a", 0.3598, 0.9567, 0.6386], ["O", "2a", 0.3984, 0.2964, 0.5628], ["N", "2a", 0.0179, 0.8727, 0.2059], ["N", "2a", 0.1886, 0.0314, 0.6503], ["N", "2a", 0.3444, 0.4746, 0.8811], ["N", "2a", 0.4016, 0.2511, 0.4618], ["Cl", "2a", 0.1745, 0.8203, 0.8989], ["Cl", "2a", 0.1643, 0.1258, 0.0352], ["Cl", "2a", 0.3337, 0.6701, 0.1196]], "relaxed_in": "r²SCAN+rVV10", "before_relaxation": {"source": "a measured one from the Crystallography Open Database", "space_group": "P2_1", "cell": {"a": 5.424, "b": 10.654, "c": 11.243, "beta": 101.4}, "sites": [["C", "2a", 0.0038, 0, 0.4328], ["C", "2a", 0.0124, 0.5595, 0.4586], ["C", "2a", 0.0562, 0.34, 0.9058], ["C", "2a", 0.0649, 0.7462, 0.0246], ["C", "2a", 0.1748, 0.4599, 0.7829], ["C", "2a", 0.1816, 0.5249, 0.6683], ["C", "2a", 0.2003, 0.6431, 0.4466], ["C", "2a", 0.375, 0.6095, 0.6608], ["C", "2a", 0.3793, 0.6654, 0.5505], ["H", "2a", 0.1379, 0.944, 0.4282], ["H", "2a", 0.2064, 0.6829, 0.3716], ["H", "2a", 0.4992, 0.128, 0.2699], ["O", "2a", 0.1711, 0.0861, 0.743], ["O", "2a", 0.2453, 0.2674, 0.3689], ["O", "2a", 0.2672, 0.396, 0.9665], ["O", "2a", 0.3469, 0.9547, 0.6395], ["O", "2a", 0.4129, 0.2991, 0.5582], ["N", "2a", 0.0129, 0.8739, 0.2061], ["N", "2a", 0.1838, 0.0308, 0.6497], ["N", "2a", 0.3456, 0.4772, 0.881], ["N", "2a", 0.4107, 0.2514, 0.4584], ["Cl", "2a", 0.1627, 0.8218, 0.901], ["Cl", "2a", 0.1657, 0.1303, 0.0331], ["Cl", "2a", 0.3232, 0.6758, 0.1196]]}}, "notes_on_the_results": {"notes": ["The strongest bonds, judged by their lengths, form separate C₉H₃O₅N₄Cl₃ groups, and the shortest contact between those is H–N at 2.65 Å. Between atoms other than H it is O–N at 2.84 Å.", "No moments survive from a start with parallel spins.", "The band gap is indirect, from the zone-boundary point k = (0.5, 0, 0) to the zone-boundary point k = (0, 0, 0.5). The least direct gap lies at the zone-boundary point k = (0.5, 0, 0). Here k is in the reciprocal axes of the conventional cell."]}, "run_times": {"relaxation_and_ground_state": ["The learned potential PET-MAD, first guess at the structure, which DFT may not use (48 atoms): 38 s on 4 vCPUs (AMD EPYC).", "r²SCAN+rVV10 single point (48 atoms, 16 k-points, spin-polarised): 16 s on 16 vCPUs (AMD EPYC).", "r²SCAN+rVV10 relaxation, 2 runs (48 atoms): 24 s (72 k-points, 2 steps) and 39 s (16 k-points, 12 steps) on 16 vCPUs.", "r²SCAN+rVV10 single point with band energies, 3 runs (48 atoms, 16 k-points): from 22 s (bands at 11 k-points) to 29 s (bands at 64 k-points) on 16 vCPUs, summing to 77 s.", "Together these used 44 vCPU-minutes."]}}